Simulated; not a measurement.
{"formula": "Ba3LaO4", "space_group": "Pmn2_1", "property": "orbital make-up of the electronic states", "method": {"name": "r²SCAN, with Löwdin's projections of the states", "program": "our DFT code", "known_error": "In our tests on 61 crystals, our DFT code and VASP agreed within 0.05 eV on a centre and 1 point on a share nine times in ten, but another choice of orbitals often changes a share by 10 to 60% of itself, and typically moves a centre by 0.1 eV, or by 0.3 for an early metal's d and 0.7 for a metal's p."}, "notes": ["Our DFT code projects the states on free atoms' orbitals, made orthogonal by Löwdin's method, and our own script averages over energy, so counts and shares are approximate.", "A shell's centre is the mean energy of the middle 80% of its filled states, over all its element's atoms, and its marks are the means around their 10% and 90% points. Its count includes its share of the bonds, so a formally empty shell has one too.", "What a shell has below the lowest energy that is counted, as in the 2s bands of N, O and F, is left out, so its count can be short.", "Energies are from the valence-band top, and states are counted down to −12 eV, or −17 for Ba 5p. A shell may have gaps between its marks, so its centre is a mean and needn't be a level. Weight in a distant band can pull a mark far out, and the centre too.", "The shares of the highest filled and the lowest empty state are means over any states that are degenerate with them. Those within 0.3 eV can differ, since a flatter band nearby can outweigh that state.", "The rest of the states lies in shells that aren't named, such as most elements' outer s, or in no orbital, as between the atoms. Most metals' empty p shells aren't projected on, so their neighbours' counts and shares take in part of that weight.", "The empty d shell of Ba is projected on for the shares, and not for the counts.", "The d shells of Ba and La are wide enough to take in part of the neighbours' states, so their weight in the filled states can be too high.", "The f shell of La is empty in the free atom, so its count is mixed in from other states, and its weight in the filled states depends much on the projection.", "r²SCAN puts the empty f levels of La too low, so their share of the lowest empty states can be too high.", "These states are calculated without spin–orbit coupling, which would split Ba 5p.", "The remaining notes are on the crystal's structure and ground state.", "r²SCAN can choose the wrong magnetic order, or give one to a crystal that really has none."], "structure": {"cell": {"a": 9.083, "b": 8.005, "c": 5.316}, "sites": [["Ba", "2a", 0, 0.167, 0], ["Ba", "4b", 0.2488, 0.3403, 0.4991], ["La", "2a", 0, 0.833, 0.5061], ["O", "2a", 0, 0.1259, 0.4986], ["O", "2a", 0, 0.839, 0.9773], ["O", "4b", 0.2261, 0.7012, 0.4982]], "relaxed_in": "r²SCAN", "starting_structure": "a calculated one from the Alexandria database"}, "values": {"filled_shells": {"Ba 5p": {"electrons_per_atom": 5.9, "centre_eV": -13.78, "lower_mark_eV": -14.3, "upper_mark_eV": -13.2}, "La 5d": {"electrons_per_atom": 1.3, "centre_eV": -4.23, "lower_mark_eV": -4.6, "upper_mark_eV": -2.9}, "La 4f": {"electrons_per_atom": 0.2, "centre_eV": -3.77, "lower_mark_eV": -4.4, "upper_mark_eV": -2.0}, "O 2p": {"electrons_per_atom": 5.1, "centre_eV": -3.91, "lower_mark_eV": -4.5, "upper_mark_eV": -3.3}}, "shares_within_0.3_eV_of_the_valence_band_top_percent": {"Ba 5d": 51, "O 2p": 9, "La 5d": 4, "La 4f": 2, "the rest": 34}, "shares_within_0.3_eV_of_the_conduction_band_bottom_percent": {"Ba 5d": 66, "La 5d": 13, "O 2p": 6, "La 4f": 3, "the rest": 13}, "shares_of_the_highest_filled_state_percent": {"Ba 5d": 49, "O 2p": 12, "La 5d": 4, "La 4f": 2, "the rest": 33}, "shares_of_the_lowest_empty_state_percent": {"Ba 5d": 73, "La 5d": 17, "O 2p": 5, "La 4f": 1, "the rest": 4}}, "ground_state": {"method": "r²SCAN", "program": "our DFT code", "energy_above_hull_meV_per_atom": 81, "magnetic_order": "antiferromagnetic"}, "notes_on_the_results": {"notes": ["The highest energy at which Ba 5p holds most of the states is −13.16 eV, and the next band begins 8.40 eV above that.", "The remaining notes are on the crystal's structure and ground state.", "Each spin is spread over several atoms or lies between them. The spin density's absolute value adds up to 0.78 μB per formula unit, and the moments within atomic spheres, without their signs, to 0.09. The state that counts as parallel spins has a net moment of 0.96 μB per formula unit."]}, "run_times": {"this_property": ["Our DFT code, r²SCAN single point with density of states, 2 runs (32 atoms, 4×4×4 k-mesh, 294-point k-mesh for the density of states, spin-polarised): 5.0 to 16 min each on 16 vCPUs (Intel Xeon).", "Of these, the runs added for the analysis of the shells (methods run: r²SCAN) used 80 vCPU-minutes.", "A calculation may also rest on runs that weren't added for it."]}}